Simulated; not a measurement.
{"formula": "Cr2AlC", "space_group": "P6_3/mmc", "property": "dilute substitutional solute", "of": {"solute": "Sr"}, "method": {"name": "r²SCAN supercell, relaxed in a fixed cell and corrected for its strain", "program": "dft", "known_error": "In pure non-magnetic metals, plain r²SCAN missed 22 measured heats of solution by 0.13 eV on average and up to 0.5, 32 changes of volume by 0.6 Å³ and up to 3.8, with transition metals' the worst, and 18 bindings with a vacancy by 0.07 eV and up to 0.2, and all three heats at saturation were 0.3 to 0.7 eV too high; no compound was checked; no magnet was checked in this functional."}, "notes": ["One atom of Sr took the place of one of Al or Cr or C in an antiferromagnetic supercell of 96 atoms that repeats every 9.9 Å, and the atoms were relaxed in the fixed cell. Each of three unlike sites was calculated.", "No site between the atoms was calculated. Each relaxation kept its starting symmetry, so a lower form with less would have been missed. Zero-point motion and the entropy of vibrations are left out.", "The remaining notes are on the crystal's structure and ground state.", "r²SCAN can give a metal moments that are too large, or that the real one lacks, and can choose the wrong order."], "caution": "The crystal's structure or ground state is in some doubt; see the notes after the results.", "values": {"replaces": "Al", "heat_of_solution_from_its_element_eV": 3.83, "chemical_potential_of_the_replaced_atom_for_that_heat_from_its_element_eV": -0.51, "heat_of_solution_at_saturation_eV": 4.22, "change_of_volume_Å3_per_solute_atom": 15.7}, "structure": {"cell": {"a": 2.852, "c": 12.795}, "sites": [["Cr", "4f", "1/3", "2/3", 0.5857], ["Al", "2c", "1/3", "2/3", 0.25], ["C", "2a", 0, 0, 0]], "relaxed_in": "r²SCAN", "starting_structure": "a calculated one from the Materials Project"}, "ground_state": {"method": "r²SCAN", "program": "dft", "energy_above_hull_meV_per_atom": 0, "magnetic_order": "antiferromagnetic"}, "notes_on_the_results": {"notes": ["Its heat of solution on Al is 3.83 eV, counted from fcc Sr (space group Fm-3m, ferromagnetic in r²SCAN, unlike the real metal; the moments lower it by about 8 meV per atom). That is for the growth of the host that favours the solute most, with a chemical potential, counted from the element at 0 K, of −0.51 eV for Al, in equilibrium with elemental Cr and solid Cr₃C₂ from the Materials Project. It would be 4.78 eV on Cr and 8.90 eV on C, in the growth that favours each. So those differences aren't site preferences. In a growth in which the host is poorest in Al, the Sr prefers the site of Al to that of Cr by 1.01 eV. In a growth in which the host is poorest in Cr, the Sr prefers the site of Al to that of Cr by 0.84 eV. In a growth in which the host is poorest in C, the Sr prefers the site of Al to that of Cr by 0.96 eV. At saturation the heat on Al is 4.22 eV, with chemical potentials, counted from the elements at 0 K, of −0.34 eV for Sr and −0.46 eV for Al, in equilibrium with elemental Cr, solid CrAl (structure by analogy) and solid Sr₂C₃ from our own calculations. That heat depends on how stable solid CrAl and solid Sr₂C₃ really are, for which only a predicted structure was used. The higher that is, the less dissolves.", "Relaxing moves the nearest atoms: 6 Cr by 0.12 Å outwards on average; 6 Al by 0.10 Å outwards on average. By the cell's stress and the host's bulk modulus, each atom of Sr would swell the crystal by 15.7 Å³, or 140% of a mean atom's volume. For the fixed cell's strain, 0.08 eV has been taken off its energy there. For so large a misfit, larger cells changed the heats by up to 0.2 eV in our tests. The Sr itself has next to no moment. The cell has a net moment of 0.40 μB.", "The remaining notes are on the crystal's structure and ground state.", "In its magnetic order, a distortion strains the crystal by up to 0.2% and shifts atoms by up to 0.04 Å, which is averaged out in the structure that is given."]}, "run_times": {"this_property": ["Choice of a supercell: 2 s on 16 vCPUs (Intel Xeon).", "r²SCAN single point, 5 runs (spin-polarised): from 21 s (16 atoms, 864 k-points) to 8.4 min (96 atoms, 144 k-points) on 16 vCPUs (AMD EPYC), summing to 16 min.", "r²SCAN single point (96 atoms, 144 k-points, spin-polarised): 8.3 min on 32 vCPUs (AMD EPYC).", "r²SCAN relaxation in a fixed cell, 6 runs (96 atoms, 16 k-points, spin-polarised): from 2.7 min (5 steps) to 6.7 min (10 steps) on 16 vCPUs (AMD EPYC), summing to 25 min.", "Together these used 15 vCPU-hours.", "Its runs, timed or not, include those on the perfect crystal, but not any shared ones behind its elements' energies and its competing phases."]}}